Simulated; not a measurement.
{"formula": "Ca2VPt4Ge3", "space_group": "P-4m2", "property": "orbital make-up of the electronic states", "method": {"name": "r²SCAN, with Löwdin's projections of the states", "program": "our DFT code", "known_error": "In our tests on 61 crystals, our DFT code and VASP agreed within 0.05 eV on a centre and 1 point on a share nine times in ten, but another choice of orbitals often changes a share by 10 to 60% of itself, and typically moves a centre by 0.1 eV, or by 0.3 for an early metal's d and 0.7 for a metal's p."}, "notes": ["Our DFT code projects the states on free atoms' orbitals, made orthogonal by Löwdin's method, and our own script averages over energy, so counts and shares are approximate.", "A shell's centre is the mean energy of the middle 80% of its filled states, over all its element's atoms, and its marks are the means around their 10% and 90% points. Its count includes its share of the bonds, so a formally empty shell has one too.", "Energies are from the Fermi level, and states are counted down to −12 eV, or −17 for V 3d, Ge 4s and Ge 4p. A shell may have gaps between its marks, so its centre is a mean and needn't be a level. Weight in a distant band can pull a mark far out, and the centre too.", "Densities of states are of both spins, and are converged to about 5%, except beside narrow peaks and in dips. Those at the Fermi level are averaged over about 0.1 eV, so beside a steep edge they take in its tail.", "The rest of the states lies in shells that aren't named, such as most elements' outer s, or in no orbital, as between the atoms. Most metals' empty p shells aren't projected on, so their neighbours' counts and shares take in part of that weight.", "The empty d shell of Ca is projected on for the shares, and not for the counts.", "The d shell of Ca is wide enough to take in part of the neighbours' states, so its weight at the Fermi level can be too high.", "These states are calculated without spin–orbit coupling, which would split Pt 5d.", "The remaining notes are on the crystal's structure and ground state.", "r²SCAN can give a metal moments that are too large, or that the real one lacks, and can choose the wrong order."], "caution": "The crystal's structure or ground state is in some doubt; see the notes after the results.", "values": {"filled_shells": {"V 3d": {"electrons_per_atom": 3.9, "centre_eV": -1.85, "lower_mark_eV": -4.8, "upper_mark_eV": -0.3}, "Pt 5d": {"electrons_per_atom": 9.0, "centre_eV": -4.06, "lower_mark_eV": -5.8, "upper_mark_eV": -2.2}, "Ge 4s": {"electrons_per_atom": 1.5, "centre_eV": -9.38, "lower_mark_eV": -10.9, "upper_mark_eV": -2.8}, "Ge 4p": {"electrons_per_atom": 3.2, "centre_eV": -3.87, "lower_mark_eV": -6.4, "upper_mark_eV": -0.6}}, "states_at_the_fermi_level_per_eV_per_atom": 0.48, "mean_states_per_eV_per_atom_in_ranges_from_the_fermi_level": {"−1.5 to 0 eV": 0.53, "−0.3 to 0 eV": 0.52, "0 to 0.3 eV": 0.5, "0 to 1.5 eV": 0.52}, "shares_at_the_fermi_level_percent": {"Pt 5d": 31, "Ge 4p": 25, "V 3d": 21, "Ca 3d": 10, "Ge 4s": 2, "the rest": 12}, "states_at_the_fermi_level_per_eV_per_atom_of_its_element": {"Ca 3d": 0.25, "V 3d": 1.02, "Pt 5d": 0.37, "Ge 4s": 0.028, "Ge 4p": 0.4}}, "structure": {"cell": {"a": 4.119, "c": 10.834}, "sites": [["Ca", "2g", 0, 0.5, 0.254], ["V", "1a", 0, 0, 0], ["Pt", "1c", 0.5, 0.5, 0.5], ["Pt", "1d", 0, 0, 0.5], ["Pt", "2g", 0, 0.5, 0.8627], ["Ge", "1b", 0.5, 0.5, 0], ["Ge", "2g", 0, 0.5, 0.6383]], "relaxed_in": "r²SCAN", "starting_structure": "a calculated one from the Alexandria database"}, "ground_state": {"method": "r²SCAN", "program": "our DFT code", "energy_above_hull_meV_per_atom": 45, "magnetic_order": "antiferromagnetic"}, "notes_on_the_results": {"notes": ["Within 1.5 eV of the Fermi level the density of states, per eV and atom and averaged over about 0.1 eV, is highest (0.68) at −0.40 eV. Within 1.5 eV of the Fermi level it is lowest (0.38) at the lower end of that range.", "The remaining notes are on the crystal's structure and ground state.", "A non-collinear magnetic order, of which none was calculated, is likely to be lower.", "In its magnetic order, a distortion strains the crystal by up to 0.3%, which is averaged out in the structure that is given."]}, "run_times": {"this_property": ["Our DFT code, r²SCAN single point with density of states, 2 runs (40 atoms, 100 k-points, 486-point k-mesh for the density of states, spin-polarised): 24 min each on 16 vCPUs (AMD EPYC).", "Of these, the runs added for the analysis of the shells (methods run: r²SCAN) used 6.3 vCPU-hours.", "Of these, the runs added for the analysis of the Fermi level (methods run: r²SCAN) used 6.4 vCPU-hours.", "A calculation may also rest on runs that weren't added for it."]}}